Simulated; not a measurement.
{"formula": "BiSeBr", "space_group": "P6_3mc", "property": "band gap", "method": {"name": "HSE06, without phonons or spin–orbit coupling, but for the values that name the coupling", "program": "dft", "known_error": "In our tests on 56 compounds of Tl, Pb or Bi, HSE06 without spin–orbit coupling missed the measured gap by 0.5 eV on average, and was usually too wide."}, "notes": ["HSE06's band edges were sought on its k-mesh, at points where the ground state's bands lie at or near their edges, and where its own levels pointed to a narrower gap. So a place that symmetry doesn't fix is usually taken from those bands, and is only rough.", "The change that spin–orbit coupling makes to the gap is from HSE06 made self-consistent with it.", "The gap with the coupling is the one to compare with measurement.", "In our tests on 16 gaps under 4 eV, HSE06 with the coupling was 0.2 eV narrower than measured on average, and it can be 1 eV narrower in an ionic crystal.", "Coordinates of k are in the reciprocal axes of the conventional cell."], "caution": "The crystal's structure or ground state is in some doubt; see the notes after the results.", "values": {"band_gap_eV": 1.85, "gap_type": "indirect, but nearly direct", "valence_top_at": "near k = (0.07, 0, 0)", "conduction_bottom_at": "Γ", "least_direct_gap_eV": 1.88, "least_direct_gap_at": "Γ", "band_gap_with_spin_orbit_eV": 0.97, "least_direct_gap_with_spin_orbit_eV": 0.98}, "measured": ["Measured on BiSeBr (Pnma): optical gap 1.5 eV (light polarised E parallel to c).", "Measured on BiSeBr (Pnma): optical gap 1.54 eV (light polarised E perpendicular to c).", "Measured on BiSeBr (Pnma): smallest direct gap 1.54 eV (film, room-temperature photoluminescence peak)."], "structure": {"cell": {"a": 4.126, "c": 12.862}, "sites": [["Bi", "2b", "1/3", "2/3", 0], ["Se", "2b", "1/3", "2/3", 0.3801], ["Br", "2a", 0, 0, 0.1501]], "relaxed_in": "r²SCAN+rVV10", "starting_structure": "a calculated one from the Alexandria database"}, "ground_state": {"method": "r²SCAN+rVV10", "program": "dft", "energy_above_hull_meV_per_atom": 7, "band_gap_eV": 1.56, "band_gap_with_spin_orbit_eV": 0.76, "magnetic_order": "none"}, "notes_on_the_results": {"notes": ["At their nearest, the two edges' k-points lie 0.12 Å⁻¹ apart.", "The remaining notes are on the crystal's structure and ground state.", "The crystal lies 7 meV per atom above another structure of this formula, one from the Materials Project in space group Pnma."]}, "run_times": {"this_property": ["HSE06 single point with band energies, 2 runs (6 atoms): 13 s (32 k-points, bands at 3 k-points) and 17 s (72 k-points, bands at 1 k-point) on 16 vCPUs (Intel Xeon).", "HSE06+SOC single point with band energies (6 atoms, 32 k-points, bands at 3 k-points): 71 s on 16 vCPUs (Intel Xeon).", "Together these used 27 vCPU-minutes."]}}